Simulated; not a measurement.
{"material": "amorphous Ta₇₅Hf₁₉La₆ oxide", "family": "optical oxide films and glasses", "design": {"base": "Ta", "second": "Hf", "second_percent": 19, "third": "La", "third_percent": 6, "fourth": null, "fourth_percent": 0}, "nominal_atomic_percent": {"Hf": 5.68, "La": 1.79, "O": 70.1, "Ta": 22.42}, "method": "One cell of this glass, which learned potentials quenched from the melt and DFT then relaxed. One cell's values scatter about the glass's. Springs kept the hot anions from pairing. So fast a quench leaves more disorder than a real glass has, and the composition may really crystallise or unmix. VASP then calculated the cells in r²SCAN+rVV10 at one k-point, without spin. A cell counts as relaxed if no force is over 0.15 eV/Å. A learned potential proposes how the ions follow a strain or a field, and directions in which it slides are pinned. That can leave one cell's modulus a fifth too high. The moduli are Voigt's averages, an upper bound. Neighbours are counted within 1.32 times the cation's usual distance to its three nearest anions, and their means are over the cations. The mean bond length averages each kind of bond's median. The formation energy is from the elements' crystals and molecules, whose runs had their own cutoff and k-meshes, with no correction. The electrons' responses are plain r²SCAN's. The spectrum is of independent electrons on a finer mesh, with the empty bands raised by HSE06's shift. Tauc's line is fitted where α is 30,000 to 200,000 per cm, and no gap is given where it ends well below the cells' lowest transitions. The index is at 633 nm, from ε∞ in a finite field, with that spectrum's dispersion.", "check_against_measurements": {"summary": "Against measurements on dense films and bulk glasses of oxides and oxynitrides, this method's mean error, and its root-mean-square error in a change, were: density 1% low and 5% (45 cases); Young's modulus 18% low and 21% (29 cases); index 1% high and 3% (34 cases); dielectric constant κ 3% low and 37% (76 cases); Tauc gap 13% low and 23% (31 cases, and 1 with no value). Over amorphous materials of all sorts, they were 1% high and 2% for 50 bond lengths, and 1% high and 13% for 53 coordination numbers. No formation energy or thermal conductivity was compared.", "properties": {"density": {"bar": "met", "least_change_taken_as_resolved": "12%"}, "Young's modulus": {"bar": "missed, with an error in a change of 21% (23% among films), against a bar of 11% and 64% for predicting no change", "least_change_taken_as_resolved": "26%"}, "refractive index": {"bar": "missed, with an error in a change of 4.1% among films, against a bar of 3.5% and 19% for predicting no change", "least_change_taken_as_resolved": "7%"}, "dielectric constant κ": {"bar": "missed, with an error in a change of 37% (45% among films), against a bar of 15% and 90% for predicting no change", "least_change_taken_as_resolved": "57%"}, "Tauc gap": {"bar": "missed, with an error in a change of 23%, against a bar of 9% and 39% for predicting no change", "least_change_taken_as_resolved": "26%"}, "mean bond length": {"bar": "missed, with an error in a change of 2.7% among films, against a bar of 2% and 22% for predicting no change", "least_change_taken_as_resolved": "4%"}, "mean coordination number": {"bar": "missed, with an error in a change of 13% (15% among films), against a bar of 10% and 69% for predicting no change", "least_change_taken_as_resolved": "17%"}}}, "atoms_in_the_cell": {"Hf": 5, "La": 2, "O": 68, "Ta": 22}, "density_g_per_cm3": 7.484, "youngs_modulus_gpa": 75.119, "mean_coordination": 5.655, "mean_bond_length_angstrom": 2.005, "formation_energy_ev_per_atom": -3.174, "static_dielectric_constant": 18.485, "refractive_index": 2.05, "tauc_gap_ev": 4.812, "bulk_modulus_gpa": 70.339, "shear_modulus_gpa": 28.411, "electronic_dielectric_constant": 4.045, "hse06_gap_between_levels_at_gamma_ev": 4.552, "failures": [], "structure_from_the_learned_potential": {"cubic_cell_side_angstrom": 11.344, "positions_angstrom": {"Hf": [[8.51, 9.419, 6.299], [2.917, 9.011, 5.079], [10.842, 0.627, 0.348], [11.035, 4.303, 6.538], [5.354, 10.55, 2.845]], "La": [[6.508, 2.168, 8.679], [2.058, 9.907, 1.538]], "O": [[9.472, 10.97, 7.425], [9.022, 1.026, 1.14], [7.925, 3.598, 0.302], [9.561, 9.448, 4.512], [5.848, 10.122, 0.979], [4.173, 0.65, 9.67], [4.219, 5.755, 6.74], [2.601, 3.507, 1.471], [11.276, 6.518, 4.926], [7.16, 6.161, 10.742], [2.342, 7.54, 0.685], [3.748, 9.612, 10.882], [8.047, 2.28, 5.425], [1.165, 9.427, 3.941], [3.663, 9.54, 3.27], [0.736, 0.726, 8.294], [7.212, 10.896, 5.793], [1.326, 5.256, 10.878], [5.814, 3.232, 2.107], [8.436, 3.092, 2.933], [10.671, 2.241, 6.261], [10.735, 7.722, 2.77], [8.218, 8.246, 2.226], [0.082, 6.054, 7.801], [6.646, 4.336, 4.553], [9.79, 7.089, 0.105], [5.447, 1.775, 6.409], [11.019, 9.99, 1.077], [4.046, 5.708, 2.1], [10.541, 4.147, 4.297], [2.027, 2.861, 9.887], [3.987, 4.173, 4.224], [6.486, 6.299, 7.911], [8.656, 9.515, 11.151], [6.337, 9.067, 3.646], [1.153, 5.579, 2.419], [3.008, 1.783, 7.487], [5.574, 4.128, 9.334], [9.765, 5.115, 1.688], [9.988, 0.277, 9.889], [9.063, 4.625, 6.395], [8.686, 2.169, 8.416], [4.543, 8.552, 6.32], [11.229, 3.348, 8.366], [6.893, 0.803, 3.066], [9.907, 4.801, 10.097], [2.717, 7.013, 4.603], [6.231, 1.353, 0.128], [7.947, 8.974, 8.173], [6.681, 6.08, 2.306], [6.917, 10.972, 9.547], [1.252, 8.519, 6.344], [2.557, 1.913, 4.319], [4.785, 7.697, 9.141], [10.209, 8.291, 6.591], [4.855, 0.474, 4.433], [0.955, 1.002, 1.999], [5.53, 6.562, 4.516], [1.484, 0.252, 10.823], [3.693, 0.576, 1.851], [3.987, 6.045, 10.763], [8.744, 6.06, 3.969], [11.093, 2.62, 0.002], [1.86, 8.048, 9.071], [1.618, 4.447, 5.926], [2.937, 10.845, 6.007], [10.506, 8.858, 9.133], [7.386, 7.774, 5.674]], "Ta": [[8.771, 5.286, 0.084], [6.683, 1.087, 5.021], [5.685, 5.934, 9.617], [2.276, 1.148, 9.319], [8.963, 10.006, 9.367], [5.653, 7.098, 6.381], [10.278, 1.349, 7.818], [10.751, 5.723, 3.212], [8.493, 4.063, 4.697], [9.679, 8.564, 1.15], [3.553, 1.196, 5.816], [3.078, 5.366, 5.326], [7.588, 2.149, 1.582], [3.299, 7.916, 10.265], [5.531, 11.12, 10.775], [0.312, 3.862, 10.143], [5.469, 4.755, 3.032], [7.226, 7.373, 3.622], [2.504, 1.895, 2.406], [11.114, 8.43, 4.729], [2.501, 5.585, 1.074], [0.281, 7.865, 7.911]]}}, "structure_relaxed_by_dft": {"cubic_cell_side_angstrom": 11.145, "positions_angstrom": {"Hf": [[8.235, 9.132, 6.209], [2.853, 9.207, 5.25], [10.755, 0.679, 0.218], [11.038, 4.252, 6.336], [5.252, 10.411, 2.709]], "La": [[6.47, 2.143, 8.465], [1.849, 9.592, 1.837]], "O": [[9.23, 10.711, 7.223], [8.906, 1.02, 0.989], [7.764, 3.521, 0.224], [9.33, 9.245, 4.476], [5.775, 9.844, 0.883], [4.164, 0.711, 9.283], [3.778, 5.8, 6.637], [2.687, 3.474, 1.197], [11.039, 6.377, 4.921], [7.09, 6.139, 10.623], [2.431, 7.485, 0.798], [3.815, 9.461, 10.442], [8.083, 2.059, 5.367], [1.057, 9.557, 4.076], [3.573, 9.542, 3.401], [0.842, 0.626, 7.918], [6.868, 10.528, 5.669], [1.375, 5.32, 10.715], [5.584, 2.925, 2.189], [8.233, 3.019, 2.872], [10.62, 2.182, 5.987], [10.654, 7.682, 2.772], [8.049, 7.91, 2.266], [0.286, 5.832, 7.767], [6.62, 4.178, 4.677], [9.697, 6.994, 0.138], [5.473, 1.803, 6.264], [10.782, 9.863, 1.017], [3.65, 5.376, 2.792], [10.419, 4.028, 4.151], [2.117, 2.976, 9.622], [4.109, 3.697, 4.663], [6.355, 5.855, 7.818], [8.378, 9.373, 10.992], [6.065, 8.775, 3.503], [1.083, 5.507, 2.333], [2.933, 2.229, 7.191], [5.406, 3.883, 9.48], [9.64, 4.934, 1.609], [9.878, 0.254, 9.592], [9.057, 4.547, 6.329], [8.65, 2.161, 8.205], [4.427, 8.56, 6.377], [0.007, 3.202, 8.113], [6.96, 0.574, 2.949], [9.749, 4.784, 9.74], [2.472, 7.227, 4.546], [6.07, 1.328, 0.13], [7.697, 8.71, 8.087], [6.277, 5.818, 2.391], [6.812, 10.832, 9.319], [1.163, 8.557, 6.415], [2.44, 1.944, 3.906], [4.565, 7.24, 8.81], [9.942, 7.994, 6.548], [4.822, 0.812, 4.11], [0.939, 0.945, 1.864], [5.195, 6.31, 4.678], [1.522, 0.45, 10.471], [3.674, 0.369, 1.567], [4.076, 5.97, 10.904], [8.562, 5.871, 3.873], [10.967, 2.7, 11.05], [1.766, 7.935, 9.062], [1.66, 4.473, 5.395], [3.032, 11.112, 5.841], [10.236, 8.633, 9.072], [7.078, 7.51, 5.633]], "Ta": [[8.687, 5.185, 0.018], [6.633, 0.984, 4.868], [5.606, 5.678, 9.583], [2.322, 1.269, 8.938], [8.722, 9.848, 9.199], [5.333, 6.937, 6.572], [10.175, 1.28, 7.533], [10.486, 5.673, 3.161], [8.482, 3.849, 4.69], [9.425, 8.458, 1.165], [3.588, 1.737, 5.532], [3.082, 5.514, 4.885], [7.457, 2.058, 1.478], [3.25, 7.751, 10.147], [5.38, 10.902, 10.533], [0.403, 3.924, 9.834], [5.344, 4.367, 3.271], [6.918, 7.121, 3.643], [2.549, 1.797, 2.078], [10.929, 8.313, 4.758], [2.52, 5.438, 1.134], [0.226, 7.685, 7.875]]}}, "run_times": ["melt and quench on the learned potential PET-MAD-S 1.6, 3 runs (100 atoms): 4,343 to 5,926 s each on 4 vCPUs (Intel Xeon).", "r²SCAN+rVV10 relaxation in VASP, 6 runs (97 to 101 atoms): 353 to 2,217 s each on 16 vCPUs (AMD EPYC, Intel Xeon).", "r²SCAN response to a field in VASP, 4 runs (97 to 101 atoms): 1,477 to 5,125 s each on 16 vCPUs (AMD EPYC, Intel Xeon).", "r²SCAN+rVV10 force constants in VASP, 4 runs (97 to 101 atoms): 710 to 1,078 s each on 16 vCPUs (AMD EPYC, Intel Xeon).", "r²SCAN+rVV10 elastic constants in VASP, 6 runs (97 to 101 atoms): 1,022 to 1,942 s each on 16 vCPUs (AMD EPYC, Intel Xeon).", "HSE06 levels in VASP, 4 runs (97 to 101 atoms): 298 to 445 s each on 16 vCPUs (AMD EPYC, Intel Xeon).", "r²SCAN optical spectrum in VASP, 4 runs (97 to 101 atoms): 694 to 998 s each on 16 vCPUs (AMD EPYC, Intel Xeon).", "melt and quench on the learned potential PET-MAD-S 1.6 (with VASP's single points, to correct its pressure), 3 runs (97 to 101 atoms): 6,928 to 8,053 s each on 4 vCPUs (AMD EPYC)."]}